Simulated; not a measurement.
{"material": "Sb on InGaP₂(001)", "family": "semiconductors under one contact", "design": {"semiconductor": "InGaP2", "face": "(001)", "contact": "Sb"}, "name": "Sb on InGaP₂(001)", "semiconductor": "InGaP2", "semiconductor_face": "(001)", "contact": "Sb", "contact_structure": "arsenic type", "contact_space_group": "R-3m", "spin": "none, so any magnetic order is left out", "terminating_element": null, "segregated_element": null, "method": "Periodic cells of alternating semiconductor and contact, each with two interfaces and its own orientation of the contact, which takes the strain. The learned potential PET-MAD chose each cell's endings and arrangement. Our DFT code then relaxed all but the semiconductor's middle in r²SCAN (PAW, 480 eV). A barrier joins r²SCAN's Fermi level to the bulk's HSE06 band edges through the electrostatic potential in that middle, with spin–orbit coupling in the valence edge. It and the interface energy are means of the cell's two interfaces. The interface energy is against the bulk semiconductor and the strained contact, whose strain energy is the learned potential's, at the chemical potentials given, which are in the middle of any range that is left free, and against the pure element for any added atoms. That with no reservoir has each cell at the potentials that favour it least, of those that the two crystals allow with the difference between the two mixed elements held as given. A relaxation has settled once its forces are under 0.12 eV/Å and the next step promises under 0.03 eV, or once they are under 0.35 eV/Å and two steps have gained under 0.03 eV.", "check_against_measurements": {"summary": "The calculated electron barriers were compared with 84 published values, for cleanly laid metals and a few silicides on 16 semiconductors, and their difference between two semiconductors under one contact was 0.42 eV off (root mean square), or 0.38 eV without two partly finished cases. Diamond, SiC, GaN and ZnO were then set aside, as their barriers had been 0.6 to 1.2 eV off in separate checks of changing the contact, and on the other eleven it was 0.30 eV off, against 0.58 eV for predicting none, with barriers that were 0.16 eV too low on average, and nearly 0.4 eV on ZnS, ZnTe and CdTe. The difference between two contacts on one III–V crystal was worse than predicting none, and so was that between two nitrides or other such compounds on Si or Ge. On Ge, counting a later comparison, six of the seven contacts that were calculated under 0.35 eV measure 0.49 to 0.60. The ordered alloys, InAs, GaSb, AlSb, AlP, BP, BAs, BeTe, CdSe, the polar faces of CdS, compound contacts on any of these but Si and Ge, hole barriers, interface energies and the effect of changing the face are unchecked.", "properties": {"electron barrier": {"bar": "missed, with an error in a change of 0.42 eV, against a bar of 0.40 and 1.50 for predicting no change, once two partly finished cases are counted", "least_change_taken_as_resolved": "0.45 eV"}}, "failed": {"a barrier's change between two contacts on one III–V crystal": "an error in a change of 0.22 eV, against a bar of 0.40 and 0.17 for predicting no change", "a barrier's change between two nitrides or other such compounds on Si or Ge": "an error in a change of 0.36 eV, against a bar of 0.40 and 0.26 for predicting no change"}}, "notes": ["every interface is clean and at 0 K; the search lets the outer 3 to 4 Å of each crystal mix, which for a reactive metal can take up most or all of the contact, as that may be only 11 Å thick", "the search is short and can miss the lowest arrangement, and the barriers have no image lowering or band bending", "the k-mesh is shifted to leave out the zone's centre, so states at a band's very edge aren't sampled; a negative barrier means that the Fermi level lies in the band, and its size is rough", "VASP supplied the band edges' small steps from the k-mesh to the true extrema, and the spin–orbit shift", "the two mixed elements' chemical potentials differ as the energies of formation of InP and GaP do, or as nearly as the contact allows", "InGaP₂ is an ordered crystal, which stands for the alloy with equal parts"], "caution": "Some of these results are doubtful; see the notes after them.", "electron_barrier_eV": 0.87, "hole_barrier_eV": 0.86, "hse06_band_gap_eV": 1.73, "interface_energy_J_per_m2": 0.56, "interface_energy_with_no_reservoir_J_per_m2": 0.74, "values_are": "means over the cells", "cells_without_a_result": 0, "barrier_standard_error_eV": 0.08, "barrier_standard_error_is": "from the difference between a cell's two interfaces", "chemical_potentials_against_the_elements_eV": {"In": -0.35, "Ga": -0.64, "P": -0.35, "Sb": 0.0}, "cells": [{"contact_face": "(10-11)", "contact_strains_percent": [4.8, 1.1], "area_angstrom2": 112.1, "formula": "Ga28In36P56Sb43", "electron_barrier_eV": 1.0, "hole_barrier_eV": 0.73, "interface_energy_J_per_m2": 0.56, "k_mesh": [4, 2, 1], "largest_force_eV_per_angstrom": 0.089, "relaxation_settled": true, "thickest_mixed_layer_angstrom": 2.0, "contact_atoms": 43, "contact_atoms_over_3.6_angstrom_from_the_semiconductors": 28, "structure_from_the_learned_potential": {"lattice_angstrom": [[4.002, 8.004, 0.0], [-12.006, 4.002, 0.0], [7.213, 1.16, 38.245]], "species": ["Sb", "Sb", "In", "Sb", "Sb", "Sb", "Sb", "Sb", "Sb", "Sb", "Sb", "Sb", "In", "In", "In", "In", "In", "In", "In", "P", "P", "P", "P", "P", "P", "P", "Ga", "Ga", "Ga", "Ga", "Ga", "Ga", "Ga", "P", "P", "P", "P", "P", "P", "P", "In", "In", "In", "In", "In", "In", "In", "P", "P", "P", "P", "P", "P", "P", "Ga", "Ga", "Ga", "Ga", "Ga", "Ga", "Ga", "P", "P", "P", "P", "P", "P", "P", "In", "In", "In", "In", "In", "In", "In", "P", "P", "P", "P", "P", "P", "P", "Ga", "Ga", "Ga", "Ga", "Ga", "Ga", "Ga", "P", "P", "P", "P", "P", "P", "P", "In", "In", "In", "In", "In", "In", "In", "P", "P", "P", "P", "P", "P", "P", "Ga", "Ga", "Ga", "Ga", "Ga", "Ga", "Ga", "P", "P", "P", "P", "P", "P", "P", "In", "In", "In", "In", "In", "In", "In", "Sb", "Sb", "Sb", "Sb", "Sb", "Sb", "Sb", "Sb", "Sb", "Sb", "Sb", "Sb", "Sb", "Sb", "Sb", "Sb", "Sb", "Sb", "Sb", "Sb", "Sb", "Sb", "Sb", "Sb", "Sb", "Sb", "Sb", "Sb", "Sb", "Sb", "Sb", "Sb"], "cartesian_positions_angstrom": [[1.384, 4.743, -13.706], [-3.368, 4.634, -13.444], [-0.855, 8.38, -13.611], [-8.002, 4.583, -13.466], [-0.461, 0.631, -13.535], [-5.77, 8.01, -11.994], [-5.764, 3.955, -11.775], [-1.179, 3.92, -11.794], [-10.262, 3.939, -11.806], [1.386, 7.898, -11.761], [-2.845, 7.919, -11.687], [-8.883, 7.971, -11.66], [-5.967, 6.076, -9.909], [-2.085, 1.992, -9.934], [-1.95, 5.904, -9.919], [-10.054, 6.063, -9.933], [-6.01, 9.804, -9.852], [-2.058, 9.869, -9.855], [2.045, 5.874, -9.881], [-8.012, 6.005, -8.376], [-0.045, 2.007, -8.37], [-4.037, 2.01, -8.33], [-3.975, 5.981, -8.343], [0.026, 5.999, -8.333], [-4.027, 10.043, -8.291], [-7.99, 10.036, -8.298], [-8.006, 4.042, -7.012], [-8.009, 7.998, -7.026], [-4.029, 4.014, -7.012], [-3.983, 7.998, -7.025], [0.031, 0.034, -7.014], [-0.022, 3.998, -7.026], [0.031, 8.004, -7.022], [-9.994, 4.015, -5.705], [-10.016, 7.998, -5.726], [-6.013, 4.004, -5.707], [-5.997, 7.996, -5.726], [2.025, 8.009, -5.718], [-2.015, 3.997, -5.718], [-1.98, 8.001, -5.724], [-6.003, 10.005, -4.164], [-10.005, 6.003, -4.164], [-6.003, 2.001, -4.164], [-6.003, 6.003, -4.164], [2.001, 6.003, -4.164], [-2.001, 2.001, -4.164], [-2.001, 6.003, -4.164], [-4.002, 10.005, -2.616], [-8.004, 6.003, -2.616], [-4.002, 2.001, -2.616], [-4.002, 6.003, -2.616], [-8.004, 10.005, -2.616], [0.0, 2.001, -2.616], [0.0, 6.003, -2.616], [-8.004, 4.002, -1.308], [-8.004, 8.004, -1.308], [-4.002, 4.002, -1.308], [-4.002, 8.004, -1.308], [0.0, 0.0, -1.308], [0.0, 4.002, -1.308], [0.0, 8.004, -1.308], [-10.005, 4.002, 0.0], [-10.005, 8.004, 0.0], [-6.003, 4.002, 0.0], [-6.003, 8.004, 0.0], [2.001, 8.004, 0.0], [-2.001, 4.002, 0.0], [-2.001, 8.004, 0.0], [-6.003, 10.005, 1.549], [-10.005, 6.003, 1.549], [-6.003, 2.001, 1.549], [-6.003, 6.003, 1.549], [2.001, 6.003, 1.549], [-2.001, 2.001, 1.549], [-2.001, 6.003, 1.549], [-4.002, 10.005, 3.098], [-8.004, 6.003, 3.098], [-4.002, 2.001, 3.098], [-4.002, 6.003, 3.098], [-8.004, 10.005, 3.098], [0.0, 2.001, 3.098], [0.0, 6.003, 3.098], [-8.004, 4.002, 4.406], [-8.004, 8.004, 4.406], [-4.002, 4.002, 4.406], [-4.002, 8.004, 4.406], [0.0, 0.0, 4.406], [0.0, 4.002, 4.406], [0.0, 8.004, 4.406], [-10.005, 4.006, 5.703], [-9.999, 8.001, 5.708], [-6.006, 4.002, 5.706], [-6.003, 7.982, 5.712], [2.0, 8.011, 5.716], [-1.999, 4.003, 5.709], [-2.002, 7.976, 5.716], [-2.01, 9.995, 7.235], [-6.022, 10.001, 7.235], [1.984, 6.003, 7.256], [-1.976, 2.015, 7.27], [-9.967, 6.003, 7.262], [-6.013, 5.988, 7.283], [-2.026, 5.981, 7.293], [-4.011, 2.013, 8.773], [-4.02, 9.976, 8.766], [-8.014, 10.027, 8.785], [0.043, 2.035, 8.81], [-7.998, 5.972, 8.852], [-0.008, 5.972, 8.826], [-4.027, 5.95, 8.86], [0.015, 8.015, 10.052], [-4.044, 7.998, 10.097], [-8.03, 8.04, 10.094], [-11.95, 4.032, 10.093], [-7.981, 3.91, 10.133], [0.028, 3.994, 10.184], [-4.043, 3.937, 10.183], [-1.995, 8.053, 11.324], [2.033, 8.097, 11.308], [-6.061, 7.991, 11.41], [-9.963, 3.976, 11.441], [-2.012, 3.903, 11.481], [-9.975, 8.034, 11.509], [-6.024, 3.874, 11.548], [-2.252, 6.025, 12.758], [2.157, 6.17, 12.893], [-5.991, 9.968, 13.018], [-6.654, 5.967, 12.885], [-9.454, 5.987, 12.975], [-2.038, 9.83, 13.146], [-2.043, 1.918, 13.086], [-4.411, 6.464, 14.499], [-0.116, 6.504, 14.6], [-7.964, 10.703, 15.019], [0.329, 1.497, 14.684], [-4.115, 9.252, 15.054], [-3.964, 1.357, 15.107], [1.584, 4.73, 16.144], [-2.911, 4.807, 16.305], [-2.949, 7.2, 17.918], [-0.088, 2.657, 17.315], [-7.586, 7.178, 17.715], [-5.006, 3.479, 17.815], [1.816, 6.961, 17.892], [-9.709, 3.098, 17.816], [-7.927, 9.861, 19.322], [-5.386, 6.12, 19.337], [-0.744, 6.204, 19.484], [-9.815, 5.789, 19.015], [-3.604, 10.112, 19.57], [-2.931, 2.298, 19.408], [-2.766, 4.449, 21.302], [-0.184, 0.348, 21.232], [-7.577, 4.437, 21.304], [-0.629, 8.477, 21.232], [1.582, 4.58, 21.43], [-5.37, 8.547, 21.279], [-8.258, 7.498, 23.063], [-5.356, 3.475, 22.949], [-0.631, 3.383, 22.948], [-10.009, 3.309, 22.799], [-3.155, 7.599, 22.864], [1.59, 7.236, 22.736]]}, "structure_relaxed_in_r2scan": {"lattice_angstrom": [[4.002, 8.004, 0.0], [-12.006, 4.002, 0.0], [7.158, 1.093, 38.286]], "species": ["Sb", "Sb", "In", "Sb", "Sb", "Sb", "Sb", "Sb", "Sb", "Sb", "Sb", "Sb", "In", "In", "In", "In", "In", "In", "In", "P", "P", "P", "P", "P", "P", "P", "Ga", "Ga", "Ga", "Ga", "Ga", "Ga", "Ga", "P", "P", "P", "P", "P", "P", "P", "In", "In", "In", "In", "In", "In", "In", "P", "P", "P", "P", "P", "P", "P", "Ga", "Ga", "Ga", "Ga", "Ga", "Ga", "Ga", "P", "P", "P", "P", "P", "P", "P", "In", "In", "In", "In", "In", "In", "In", "P", "P", "P", "P", "P", "P", "P", "Ga", "Ga", "Ga", "Ga", "Ga", "Ga", "Ga", "P", "P", "P", "P", "P", "P", "P", "In", "In", "In", "In", "In", "In", "In", "P", "P", "P", "P", "P", "P", "P", "Ga", "Ga", "Ga", "Ga", "Ga", "Ga", "Ga", "P", "P", "P", "P", "P", "P", "P", "In", "In", "In", "In", "In", "In", "In", "Sb", "Sb", "Sb", "Sb", "Sb", "Sb", "Sb", "Sb", "Sb", "Sb", "Sb", "Sb", "Sb", "Sb", "Sb", "Sb", "Sb", "Sb", "Sb", "Sb", "Sb", "Sb", "Sb", "Sb", "Sb", "Sb", "Sb", "Sb", "Sb", "Sb", "Sb", "Sb"], "cartesian_positions_angstrom": [[1.401, 4.773, -13.718], [-3.317, 4.64, -13.445], [-0.851, 8.464, -13.589], [-7.989, 4.637, -13.465], [-0.495, 0.74, -13.533], [-5.767, 8.005, -11.921], [-5.764, 3.879, -11.814], [-1.141, 3.875, -11.804], [-10.303, 3.951, -11.855], [1.364, 7.898, -11.785], [-2.834, 7.883, -11.654], [-8.885, 7.995, -11.639], [-5.971, 5.994, -9.944], [-2.09, 1.966, -9.939], [-1.952, 5.853, -9.919], [-10.047, 6.038, -9.966], [-6.02, 9.843, -9.865], [-2.072, 9.855, -9.835], [2.044, 5.889, -9.884], [-8.008, 5.99, -8.388], [-0.038, 2.005, -8.378], [-4.039, 2.004, -8.327], [-3.983, 5.958, -8.349], [0.025, 5.997, -8.334], [-4.044, 10.049, -8.286], [-7.991, 10.049, -8.294], [-8.007, 4.047, -7.009], [-8.009, 7.993, -7.044], [-4.03, 4.006, -7.009], [-3.995, 7.985, -7.037], [0.032, 0.041, -7.014], [-0.02, 3.992, -7.032], [0.023, 7.998, -7.023], [-9.995, 4.016, -5.7], [-10.014, 7.998, -5.728], [-6.015, 4.003, -5.702], [-6.004, 7.995, -5.728], [2.021, 8.01, -5.717], [-2.016, 3.997, -5.717], [-1.99, 8.001, -5.725], [-6.003, 10.005, -4.164], [-10.005, 6.003, -4.164], [-6.003, 2.001, -4.164], [-6.003, 6.003, -4.164], [2.001, 6.003, -4.164], [-2.001, 2.001, -4.164], [-2.001, 6.003, -4.164], [-4.002, 10.005, -2.616], [-8.004, 6.003, -2.616], [-4.002, 2.001, -2.616], [-4.002, 6.003, -2.616], [-8.004, 10.005, -2.616], [0.0, 2.001, -2.616], [0.0, 6.003, -2.616], [-8.004, 4.002, -1.308], [-8.004, 8.004, -1.308], [-4.002, 4.002, -1.308], [-4.002, 8.004, -1.308], [0.0, 0.0, -1.308], [0.0, 4.002, -1.308], [0.0, 8.004, -1.308], [-10.005, 4.002, 0.0], [-10.005, 8.004, 0.0], [-6.003, 4.002, 0.0], [-6.003, 8.004, 0.0], [2.001, 8.004, 0.0], [-2.001, 4.002, 0.0], [-2.001, 8.004, 0.0], [-6.003, 10.005, 1.549], [-10.005, 6.003, 1.549], [-6.003, 2.001, 1.549], [-6.003, 6.003, 1.549], [2.001, 6.003, 1.549], [-2.001, 2.001, 1.549], [-2.001, 6.003, 1.549], [-4.002, 10.005, 3.098], [-8.004, 6.003, 3.098], [-4.002, 2.001, 3.098], [-4.002, 6.003, 3.098], [-8.004, 10.005, 3.098], [0.0, 2.001, 3.098], [0.0, 6.003, 3.098], [-8.004, 4.002, 4.406], [-8.004, 8.004, 4.406], [-4.002, 4.002, 4.406], [-4.002, 8.004, 4.406], [0.0, 0.0, 4.406], [0.0, 4.002, 4.406], [0.0, 8.004, 4.406], [-10.006, 4.009, 5.704], [-9.999, 8.002, 5.709], [-6.006, 4.004, 5.707], [-6.003, 7.986, 5.712], [1.999, 8.012, 5.716], [-1.999, 4.003, 5.711], [-2.002, 7.979, 5.716], [-2.006, 9.996, 7.236], [-6.019, 10.002, 7.235], [1.987, 6.004, 7.256], [-1.973, 2.012, 7.272], [-9.968, 6.003, 7.266], [-6.011, 5.991, 7.283], [-2.019, 5.983, 7.291], [-4.007, 2.01, 8.777], [-4.015, 9.974, 8.766], [-8.011, 10.031, 8.785], [0.042, 2.032, 8.816], [-7.995, 5.977, 8.852], [-0.003, 5.975, 8.827], [-4.02, 5.951, 8.856], [0.018, 8.013, 10.056], [-4.05, 7.996, 10.095], [-8.036, 8.044, 10.096], [-11.941, 4.029, 10.101], [-7.978, 3.915, 10.13], [0.032, 3.995, 10.184], [-4.039, 3.939, 10.179], [-1.999, 8.056, 11.318], [2.034, 8.096, 11.316], [-6.061, 7.991, 11.403], [-9.952, 3.982, 11.442], [-2.01, 3.902, 11.481], [-9.983, 8.028, 11.508], [-6.016, 3.88, 11.542], [-2.282, 6.031, 12.74], [2.119, 6.16, 12.898], [-5.96, 9.964, 13.008], [-6.655, 5.965, 12.87], [-9.428, 5.99, 12.985], [-2.022, 9.837, 13.14], [-2.001, 1.92, 13.09], [-4.414, 6.474, 14.51], [-0.164, 6.503, 14.612], [-7.952, 10.654, 14.954], [0.355, 1.472, 14.662], [-4.087, 9.27, 15.057], [-3.935, 1.36, 15.093], [1.561, 4.794, 16.187], [-2.911, 4.813, 16.303], [-2.91, 7.197, 17.888], [-0.065, 2.654, 17.272], [-7.509, 7.167, 17.654], [-5.01, 3.512, 17.858], [1.77, 7.018, 17.923], [-9.692, 3.125, 17.814], [-7.941, 9.904, 19.308], [-5.395, 6.133, 19.35], [-0.722, 6.21, 19.478], [-9.775, 5.854, 18.938], [-3.597, 10.103, 19.561], [-2.944, 2.33, 19.454], [-2.851, 4.448, 21.362], [-0.153, 0.27, 21.202], [-7.523, 4.387, 21.327], [-0.62, 8.514, 21.212], [1.497, 4.58, 21.493], [-5.368, 8.561, 21.31], [-8.31, 7.494, 23.065], [-5.373, 3.449, 23.025], [-0.707, 3.422, 23.047], [-10.061, 3.28, 22.877], [-3.152, 7.613, 22.869], [1.581, 7.248, 22.72]]}}, {"contact_face": "(01-12)", "contact_strains_percent": [3.1, -2.9], "area_angstrom2": 80.1, "formula": "Ga20In25P40Sb35", "electron_barrier_eV": 0.84, "hole_barrier_eV": 0.89, "interface_energy_J_per_m2": 0.58, "k_mesh": [4, 4, 1], "largest_force_eV_per_angstrom": 0.079, "relaxation_settled": true, "thickest_mixed_layer_angstrom": 0.0, "contact_atoms": 35, "contact_atoms_over_3.6_angstrom_from_the_semiconductors": 25, "structure_from_the_learned_potential": {"lattice_angstrom": [[4.002, 8.004, 0.0], [-8.004, 4.002, 0.0], [2.339, 3.623, 39.131]], "species": ["Sb", "Sb", "Sb", "Sb", "Sb", "Sb", "In", "In", "In", "In", "In", "P", "P", "P", "P", "P", "Ga", "Ga", "Ga", "Ga", "Ga", "P", "P", "P", "P", "P", "In", "In", "In", "In", "In", "P", "P", "P", "P", "P", "Ga", "Ga", "Ga", "Ga", "Ga", "P", "P", "P", "P", "P", "In", "In", "In", "In", "In", "P", "P", "P", "P", "P", "Ga", "Ga", "Ga", "Ga", "Ga", "P", "P", "P", "P", "P", "In", "In", "In", "In", "In", "P", "P", "P", "P", "P", "Ga", "Ga", "Ga", "Ga", "Ga", "P", "P", "P", "P", "P", "In", "In", "In", "In", "In", "Sb", "Sb", "Sb", "Sb", "Sb", "Sb", "Sb", "Sb", "Sb", "Sb", "Sb", "Sb", "Sb", "Sb", "Sb", "Sb", "Sb", "Sb", "Sb", "Sb", "Sb", "Sb", "Sb", "Sb", "Sb", "Sb", "Sb", "Sb", "Sb"], "cartesian_positions_angstrom": [[-0.208, 8.194, -12.539], [-1.758, 4.045, -11.854], [-5.952, 3.996, -11.7], [-2.927, 7.955, -11.849], [1.081, 4.039, -11.758], [3.18, 8.015, -11.815], [-2.062, 9.812, -9.868], [2.069, 6.1, -10.0], [-6.031, 6.08, -9.854], [-1.909, 2.031, -9.931], [-2.025, 6.008, -9.871], [0.025, 9.959, -8.42], [0.043, 6.065, -8.392], [0.003, 2.004, -8.271], [-4.018, 6.028, -8.318], [-4.034, 9.987, -8.289], [-4.01, 3.98, -7.067], [-4.004, 8.005, -6.978], [-0.001, -0.007, -6.992], [0.005, 4.044, -7.038], [0.024, 8.015, -7.03], [-5.987, 3.989, -5.725], [1.99, 4.005, -5.708], [2.0, 8.006, -5.703], [-2.007, 4.01, -5.745], [-1.979, 8.004, -5.719], [-2.001, 10.005, -4.164], [-6.003, 6.003, -4.164], [2.001, 6.003, -4.164], [-2.001, 2.001, -4.164], [-2.001, 6.003, -4.164], [0.0, 10.005, -2.616], [-4.002, 6.003, -2.616], [-4.002, 10.005, -2.616], [0.0, 2.001, -2.616], [0.0, 6.003, -2.616], [-4.002, 4.002, -1.308], [-4.002, 8.004, -1.308], [0.0, 0.0, -1.308], [0.0, 4.002, -1.308], [0.0, 8.004, -1.308], [-6.003, 4.002, 0.0], [2.001, 4.002, 0.0], [2.001, 8.004, 0.0], [-2.001, 4.002, 0.0], [-2.001, 8.004, 0.0], [-2.001, 10.005, 1.549], [-6.003, 6.003, 1.549], [2.001, 6.003, 1.549], [-2.001, 2.001, 1.549], [-2.001, 6.003, 1.549], [0.0, 10.005, 3.098], [-4.002, 6.003, 3.098], [-4.002, 10.005, 3.098], [0.0, 2.001, 3.098], [0.0, 6.003, 3.098], [-4.002, 4.002, 4.406], [-4.002, 8.004, 4.406], [0.0, 0.0, 4.406], [0.0, 4.002, 4.406], [0.0, 8.004, 4.406], [-6.001, 3.996, 5.715], [2.001, 3.99, 5.715], [2.001, 7.995, 5.708], [-1.999, 3.991, 5.711], [-2.005, 8.002, 5.711], [-1.999, 10.001, 7.265], [-2.008, 1.99, 7.26], [-2.006, 5.997, 7.252], [2.011, 5.996, 7.258], [-6.016, 5.995, 7.273], [-0.0, 9.977, 8.82], [-4.002, 5.973, 8.805], [-3.997, 10.018, 8.818], [0.001, 6.006, 8.792], [-0.021, 1.978, 8.824], [-4.029, 3.972, 10.125], [0.029, 7.976, 10.137], [3.994, 8.001, 10.168], [-3.965, 7.994, 10.078], [-0.029, 4.009, 10.084], [-6.021, 3.952, 11.486], [2.003, 7.988, 11.521], [-2.031, 3.966, 11.419], [-5.997, 7.985, 11.307], [-1.959, 7.978, 11.421], [-5.975, 6.043, 12.922], [-2.012, 2.01, 13.07], [2.154, 5.888, 12.95], [-1.976, 9.912, 13.054], [-2.24, 5.978, 12.955], [0.056, 2.416, 14.991], [-3.981, 9.417, 14.976], [-0.036, 5.237, 14.685], [-4.077, 6.539, 15.001], [-4.042, 2.799, 14.895], [-3.568, 8.383, 18.31], [0.294, 6.231, 17.382], [-5.653, 4.293, 18.164], [-1.617, 2.344, 17.973], [-4.351, 11.176, 18.2], [-0.257, 9.256, 17.311], [-6.256, 7.211, 18.164], [-2.398, 5.18, 17.921], [-6.657, 7.342, 21.044], [-2.566, 5.337, 20.855], [-4.635, 11.38, 21.074], [-0.616, 9.37, 21.162], [0.68, 6.179, 21.059], [-3.296, 8.164, 21.185], [-1.375, 2.19, 20.906], [-5.3, 4.201, 21.096], [-1.636, 2.279, 24.148], [-5.521, 4.372, 24.321], [0.458, 6.345, 23.936], [-3.603, 8.251, 24.5], [-2.231, 5.229, 24.109], [-6.356, 7.164, 24.328], [-0.336, 9.171, 24.022], [-4.18, 11.227, 24.52]]}, "structure_relaxed_in_r2scan": {"lattice_angstrom": [[4.002, 8.004, 0.0], [-8.004, 4.002, 0.0], [2.306, 3.7, 39.147]], "species": ["Sb", "Sb", "Sb", "Sb", "Sb", "Sb", "In", "In", "In", "In", "In", "P", "P", "P", "P", "P", "Ga", "Ga", "Ga", "Ga", "Ga", "P", "P", "P", "P", "P", "In", "In", "In", "In", "In", "P", "P", "P", "P", "P", "Ga", "Ga", "Ga", "Ga", "Ga", "P", "P", "P", "P", "P", "In", "In", "In", "In", "In", "P", "P", "P", "P", "P", "Ga", "Ga", "Ga", "Ga", "Ga", "P", "P", "P", "P", "P", "In", "In", "In", "In", "In", "P", "P", "P", "P", "P", "Ga", "Ga", "Ga", "Ga", "Ga", "P", "P", "P", "P", "P", "In", "In", "In", "In", "In", "Sb", "Sb", "Sb", "Sb", "Sb", "Sb", "Sb", "Sb", "Sb", "Sb", "Sb", "Sb", "Sb", "Sb", "Sb", "Sb", "Sb", "Sb", "Sb", "Sb", "Sb", "Sb", "Sb", "Sb", "Sb", "Sb", "Sb", "Sb", "Sb"], "cartesian_positions_angstrom": [[-0.186, 8.121, -12.536], [-1.775, 4.03, -11.842], [-6.017, 3.967, -11.688], [-2.921, 7.893, -11.822], [1.074, 4.093, -11.733], [3.094, 8.104, -11.868], [-2.044, 9.726, -9.877], [2.084, 6.199, -10.015], [-6.03, 6.102, -9.897], [-1.915, 2.056, -9.893], [-2.018, 5.993, -9.864], [0.017, 9.964, -8.407], [0.057, 6.062, -8.398], [0.023, 2.001, -8.271], [-4.027, 6.017, -8.325], [-4.021, 9.992, -8.305], [-4.026, 3.986, -7.063], [-4.0, 7.999, -6.993], [0.0, -0.014, -6.996], [0.021, 4.046, -7.045], [0.019, 8.008, -7.03], [-5.997, 3.99, -5.714], [2.0, 4.008, -5.705], [1.999, 8.008, -5.704], [-2.007, 4.01, -5.75], [-1.982, 8.002, -5.718], [-2.001, 10.005, -4.164], [-6.003, 6.003, -4.164], [2.001, 6.003, -4.164], [-2.001, 2.001, -4.164], [-2.001, 6.003, -4.164], [0.0, 10.005, -2.616], [-4.002, 6.003, -2.616], [-4.002, 10.005, -2.616], [0.0, 2.001, -2.616], [0.0, 6.003, -2.616], [-4.002, 4.002, -1.308], [-4.002, 8.004, -1.308], [0.0, 0.0, -1.308], [0.0, 4.002, -1.308], [0.0, 8.004, -1.308], [-6.003, 4.002, 0.0], [2.001, 4.002, 0.0], [2.001, 8.004, 0.0], [-2.001, 4.002, 0.0], [-2.001, 8.004, 0.0], [-2.001, 10.005, 1.549], [-6.003, 6.003, 1.549], [2.001, 6.003, 1.549], [-2.001, 2.001, 1.549], [-2.001, 6.003, 1.549], [0.0, 10.005, 3.098], [-4.002, 6.003, 3.098], [-4.002, 10.005, 3.098], [0.0, 2.001, 3.098], [0.0, 6.003, 3.098], [-4.002, 4.002, 4.406], [-4.002, 8.004, 4.406], [0.0, 0.0, 4.406], [0.0, 4.002, 4.406], [0.0, 8.004, 4.406], [-6.002, 4.004, 5.713], [2.001, 3.996, 5.713], [2.001, 8.0, 5.709], [-1.999, 3.995, 5.709], [-2.004, 8.006, 5.709], [-1.995, 10.005, 7.262], [-2.008, 1.994, 7.262], [-2.006, 6.0, 7.252], [2.013, 5.997, 7.26], [-6.014, 6.001, 7.274], [-0.0, 9.984, 8.821], [-4.001, 5.983, 8.806], [-3.99, 10.023, 8.815], [0.001, 6.012, 8.79], [-0.019, 1.992, 8.824], [-4.035, 3.98, 10.125], [0.028, 7.981, 10.135], [3.997, 8.008, 10.16], [-3.964, 8.002, 10.083], [-0.037, 4.02, 10.09], [-6.022, 3.966, 11.485], [2.008, 7.998, 11.508], [-2.043, 3.98, 11.416], [-5.999, 8.005, 11.309], [-1.959, 7.991, 11.422], [-5.992, 6.061, 12.911], [-1.996, 2.017, 13.054], [2.163, 5.916, 12.948], [-1.957, 9.935, 13.052], [-2.245, 5.99, 12.959], [0.058, 2.458, 14.989], [-3.965, 9.45, 14.969], [-0.03, 5.283, 14.669], [-4.102, 6.595, 15.001], [-4.01, 2.732, 14.917], [-3.567, 8.339, 18.354], [0.31, 6.242, 17.372], [-5.647, 4.299, 18.18], [-1.603, 2.28, 17.979], [-4.351, 11.182, 18.231], [-0.265, 9.177, 17.317], [-6.267, 7.138, 18.175], [-2.392, 5.168, 17.921], [-6.685, 7.306, 21.072], [-2.537, 5.305, 20.837], [-4.643, 11.365, 21.076], [-0.601, 9.365, 21.156], [0.665, 6.166, 21.048], [-3.29, 8.152, 21.196], [-1.417, 2.198, 20.895], [-5.284, 4.216, 21.12], [-1.612, 2.319, 24.149], [-5.53, 4.384, 24.266], [0.469, 6.331, 23.924], [-3.608, 8.26, 24.61], [-2.246, 5.198, 24.112], [-6.388, 7.123, 24.265], [-0.348, 9.174, 24.01], [-4.207, 11.219, 24.623]]}}, {"contact_face": "(02-21)", "contact_strains_percent": [-0.2, -5.6], "area_angstrom2": 96.1, "formula": "Ga24In30P48Sb42", "electron_barrier_eV": 0.86, "hole_barrier_eV": 0.88, "interface_energy_J_per_m2": 0.53, "rough_electron_barriers_at_the_semiconductors_upper_and_lower_faces_from_the_field_in_its_middle_eV": [1.15, 0.56], "k_mesh": [4, 2, 1], "largest_force_eV_per_angstrom": 0.078, "relaxation_settled": true, "thickest_mixed_layer_angstrom": 0.0, "contact_atoms": 42, "contact_atoms_over_3.6_angstrom_from_the_semiconductors": 30, "structure_from_the_learned_potential": {"lattice_angstrom": [[-8.004, 0.0, 0.0], [-4.002, -12.006, 0.0], [-1.764, -5.213, 39.219]], "species": ["Sb", "Sb", "Sb", "Sb", "Sb", "Sb", "Sb", "Sb", "Sb", "Sb", "Sb", "Sb", "In", "In", "In", "In", "In", "In", "P", "P", "P", "P", "P", "P", "Ga", "Ga", "Ga", "Ga", "Ga", "Ga", "P", "P", "P", "P", "P", "P", "In", "In", "In", "In", "In", "In", "P", "P", "P", "P", "P", "P", "Ga", "Ga", "Ga", "Ga", "Ga", "Ga", "P", "P", "P", "P", "P", "P", "In", "In", "In", "In", "In", "In", "P", "P", "P", "P", "P", "P", "Ga", "Ga", "Ga", "Ga", "Ga", "Ga", "P", "P", "P", "P", "P", "P", "In", "In", "In", "In", "In", "In", "P", "P", "P", "P", "P", "P", "Ga", "Ga", "Ga", "Ga", "Ga", "Ga", "P", "P", "P", "P", "P", "P", "In", "In", "In", "In", "In", "In", "Sb", "Sb", "Sb", "Sb", "Sb", "Sb", "Sb", "Sb", "Sb", "Sb", "Sb", "Sb", "Sb", "Sb", "Sb", "Sb", "Sb", "Sb", "Sb", "Sb", "Sb", "Sb", "Sb", "Sb", "Sb", "Sb", "Sb", "Sb", "Sb", "Sb"], "cartesian_positions_angstrom": [[-7.023, -3.503, -14.183], [-6.148, -7.664, -14.453], [-5.501, -11.757, -14.27], [-7.746, -9.992, -13.891], [-8.421, -5.981, -13.824], [-3.6, -1.591, -13.789], [-2.827, -4.079, -12.249], [-5.637, -3.929, -11.681], [-6.296, 0.116, -11.864], [-10.442, -7.952, -11.903], [-5.266, -8.028, -11.706], [-1.068, -0.173, -11.496], [-5.985, -1.791, -9.851], [-2.127, -5.979, -9.899], [-6.006, -6.035, -9.863], [-5.921, -10.077, -9.848], [-2.01, -2.413, -9.962], [-10.072, -9.928, -9.867], [-8.058, -6.001, -8.406], [-7.999, -9.989, -8.411], [-3.959, -1.979, -8.365], [-8.018, -2.071, -8.364], [-4.044, -5.967, -8.261], [-3.986, -9.98, -8.229], [-8.0, -8.0, -7.063], [-7.989, -4.021, -7.02], [-4.006, -7.98, -6.958], [-4.015, -3.958, -6.999], [-7.972, -11.988, -7.049], [-0.012, -0.034, -7.022], [-9.979, -8.002, -5.718], [-1.994, -4.003, -5.723], [-6.028, -7.997, -5.714], [-6.008, -4.001, -5.708], [-9.988, -12.019, -5.746], [-6.0, -12.006, -5.716], [-10.005, -10.005, -4.164], [-2.001, -6.003, -4.164], [-6.003, -10.005, -4.164], [-6.003, -6.003, -4.164], [-6.003, -2.001, -4.164], [-2.001, -2.001, -4.164], [-8.004, -10.005, -2.616], [-8.004, -6.003, -2.616], [-4.002, -10.005, -2.616], [-4.002, -6.003, -2.616], [-4.002, -2.001, -2.616], [-8.004, -2.001, -2.616], [-8.004, -8.004, -1.308], [-8.004, -4.002, -1.308], [-4.002, -8.004, -1.308], [-4.002, -4.002, -1.308], [-8.004, -12.006, -1.308], [0.0, 0.0, -1.308], [-10.005, -8.004, 0.0], [-2.001, -4.002, 0.0], [-6.003, -8.004, 0.0], [-6.003, -4.002, 0.0], [-10.005, -12.006, 0.0], [-6.003, -12.006, 0.0], [-10.005, -10.005, 1.549], [-2.001, -6.003, 1.549], [-6.003, -10.005, 1.549], [-6.003, -6.003, 1.549], [-6.003, -2.001, 1.549], [-2.001, -2.001, 1.549], [-8.004, -10.005, 3.098], [-8.004, -6.003, 3.098], [-4.002, -10.005, 3.098], [-4.002, -6.003, 3.098], [-4.002, -2.001, 3.098], [-8.004, -2.001, 3.098], [-8.004, -8.004, 4.406], [-8.004, -4.002, 4.406], [-4.002, -8.004, 4.406], [-4.002, -4.002, 4.406], [-8.004, -12.006, 4.406], [0.0, 0.0, 4.406], [-10.007, -8.014, 5.712], [-2.005, -4.025, 5.709], [-5.999, -7.992, 5.707], [-5.999, -4.008, 5.716], [-10.004, -12.007, 5.715], [-6.003, -12.01, 5.698], [-5.992, -10.002, 7.235], [-2.026, -2.011, 7.234], [-6.001, -2.003, 7.267], [-10.012, -10.007, 7.278], [-2.004, -6.022, 7.278], [-5.998, -6.002, 7.284], [-8.034, -2.003, 8.766], [-7.978, -10.033, 8.785], [-4.023, -9.99, 8.818], [-8.006, -6.035, 8.821], [-3.998, -6.008, 8.851], [-3.996, -2.011, 8.824], [-4.047, -12.016, 10.077], [-8.035, -3.991, 10.073], [-7.967, -8.068, 10.117], [-7.967, -12.008, 10.121], [-3.988, -4.003, 10.163], [-4.003, -8.002, 10.182], [-10.031, -12.007, 11.338], [-6.048, -4.032, 11.382], [-9.96, -8.058, 11.412], [-5.988, -12.002, 11.476], [-1.974, -4.012, 11.471], [-6.01, -7.988, 11.512], [-6.211, -2.007, 12.857], [-9.406, -6.06, 12.9], [-6.591, -5.951, 12.978], [-10.066, -10.062, 12.973], [-1.825, -2.014, 13.067], [-5.946, -9.972, 13.1], [-8.042, -11.245, 14.569], [-4.088, -2.543, 14.812], [-7.856, -1.234, 15.003], [-3.16, -6.873, 15.018], [-3.93, -9.7, 15.1], [-5.339, -5.163, 15.422], [-7.238, -7.742, 16.734], [-8.581, -3.708, 16.689], [-5.893, -11.738, 17.062], [-9.743, -6.428, 17.475], [-8.418, -10.33, 17.256], [-3.038, -2.332, 17.525], [-6.102, -0.946, 18.798], [-11.424, -8.961, 18.847], [-4.754, -4.989, 18.762], [-7.272, -3.535, 19.301], [-4.527, -11.558, 19.616], [-5.967, -7.546, 19.341], [-2.273, -2.141, 20.809], [-7.744, -10.167, 20.826], [-9.029, -6.164, 20.66], [-3.457, -4.719, 21.386], [-4.885, -0.725, 21.445], [-10.187, -8.676, 21.466], [-6.503, -3.433, 22.633], [-11.618, -11.422, 22.86], [-5.348, -7.486, 22.676], [-7.751, -5.947, 23.248], [-8.896, -1.949, 23.38], [-6.514, -9.979, 23.441]]}, "structure_relaxed_in_r2scan": {"lattice_angstrom": [[-8.004, 0.0, 0.0], [-4.002, -12.006, 0.0], [-1.771, -5.087, 39.245]], "species": ["Sb", "Sb", "Sb", "Sb", "Sb", "Sb", "Sb", "Sb", "Sb", "Sb", "Sb", "Sb", "In", "In", "In", "In", "In", "In", "P", "P", "P", "P", "P", "P", "Ga", "Ga", "Ga", "Ga", "Ga", "Ga", "P", "P", "P", "P", "P", "P", "In", "In", "In", "In", "In", "In", "P", "P", "P", "P", "P", "P", "Ga", "Ga", "Ga", "Ga", "Ga", "Ga", "P", "P", "P", "P", "P", "P", "In", "In", "In", "In", "In", "In", "P", "P", "P", "P", "P", "P", "Ga", "Ga", "Ga", "Ga", "Ga", "Ga", "P", "P", "P", "P", "P", "P", "In", "In", "In", "In", "In", "In", "P", "P", "P", "P", "P", "P", "Ga", "Ga", "Ga", "Ga", "Ga", "Ga", "P", "P", "P", "P", "P", "P", "In", "In", "In", "In", "In", "In", "Sb", "Sb", "Sb", "Sb", "Sb", "Sb", "Sb", "Sb", "Sb", "Sb", "Sb", "Sb", "Sb", "Sb", "Sb", "Sb", "Sb", "Sb", "Sb", "Sb", "Sb", "Sb", "Sb", "Sb", "Sb", "Sb", "Sb", "Sb", "Sb", "Sb"], "cartesian_positions_angstrom": [[-7.223, -3.42, -14.054], [-6.174, -7.69, -14.486], [-5.45, -11.871, -14.278], [-7.672, -10.061, -13.961], [-8.456, -5.992, -13.916], [-3.585, -1.648, -13.798], [-2.78, -4.068, -12.291], [-5.636, -3.942, -11.719], [-6.288, 0.124, -11.86], [-10.452, -7.9, -11.907], [-5.286, -8.043, -11.722], [-1.068, -0.14, -11.49], [-5.968, -1.834, -9.885], [-2.119, -6.011, -9.877], [-6.012, -6.033, -9.896], [-5.947, -10.069, -9.847], [-1.991, -2.373, -10.005], [-10.069, -9.896, -9.891], [-8.048, -5.996, -8.399], [-8.012, -9.979, -8.404], [-3.943, -1.975, -8.381], [-8.009, -2.072, -8.377], [-4.058, -5.962, -8.269], [-3.988, -9.972, -8.251], [-8.006, -7.999, -7.057], [-7.985, -4.014, -7.025], [-4.015, -7.979, -6.968], [-4.007, -3.948, -7.011], [-7.974, -11.988, -7.058], [-0.01, -0.033, -7.041], [-9.991, -7.999, -5.72], [-1.992, -4.001, -5.723], [-6.032, -7.995, -5.709], [-6.001, -4.0, -5.71], [-9.991, -12.016, -5.749], [-5.999, -12.004, -5.722], [-10.005, -10.005, -4.164], [-2.001, -6.003, -4.164], [-6.003, -10.005, -4.164], [-6.003, -6.003, -4.164], [-6.003, -2.001, -4.164], [-2.001, -2.001, -4.164], [-8.004, -10.005, -2.616], [-8.004, -6.003, -2.616], [-4.002, -10.005, -2.616], [-4.002, -6.003, -2.616], [-4.002, -2.001, -2.616], [-8.004, -2.001, -2.616], [-8.004, -8.004, -1.308], [-8.004, -4.002, -1.308], [-4.002, -8.004, -1.308], [-4.002, -4.002, -1.308], [-8.004, -12.006, -1.308], [0.0, 0.0, -1.308], [-10.005, -8.004, 0.0], [-2.001, -4.002, 0.0], [-6.003, -8.004, 0.0], [-6.003, -4.002, 0.0], [-10.005, -12.006, 0.0], [-6.003, -12.006, 0.0], [-10.005, -10.005, 1.549], [-2.001, -6.003, 1.549], [-6.003, -10.005, 1.549], [-6.003, -6.003, 1.549], [-6.003, -2.001, 1.549], [-2.001, -2.001, 1.549], [-8.004, -10.005, 3.098], [-8.004, -6.003, 3.098], [-4.002, -10.005, 3.098], [-4.002, -6.003, 3.098], [-4.002, -2.001, 3.098], [-8.004, -2.001, 3.098], [-8.004, -8.004, 4.406], [-8.004, -4.002, 4.406], [-4.002, -8.004, 4.406], [-4.002, -4.002, 4.406], [-8.004, -12.006, 4.406], [0.0, 0.0, 4.406], [-10.007, -8.012, 5.714], [-2.005, -4.026, 5.708], [-5.999, -7.996, 5.706], [-5.999, -4.006, 5.712], [-10.005, -12.004, 5.714], [-6.004, -12.011, 5.699], [-5.984, -10.006, 7.245], [-2.026, -2.015, 7.24], [-5.996, -2.003, 7.269], [-10.011, -10.008, 7.286], [-1.998, -6.021, 7.287], [-5.992, -6.002, 7.28], [-8.029, -2.007, 8.763], [-7.975, -10.033, 8.786], [-4.017, -9.994, 8.83], [-7.991, -6.031, 8.82], [-3.997, -6.007, 8.847], [-3.996, -2.018, 8.825], [-4.046, -12.031, 10.086], [-8.025, -3.988, 10.081], [-7.956, -8.065, 10.117], [-7.963, -12.015, 10.119], [-3.989, -4.006, 10.169], [-4.003, -7.999, 10.186], [-10.02, -12.017, 11.335], [-6.038, -4.021, 11.406], [-9.955, -8.036, 11.401], [-5.991, -12.003, 11.479], [-1.971, -4.013, 11.462], [-6.007, -7.994, 11.518], [-6.18, -1.988, 12.905], [-9.412, -6.051, 12.916], [-6.595, -5.961, 12.989], [-10.055, -10.049, 12.939], [-1.863, -2.026, 13.07], [-5.951, -9.978, 13.121], [-8.069, -11.234, 14.574], [-4.082, -2.695, 14.812], [-7.908, -1.211, 14.952], [-3.129, -6.938, 15.056], [-3.885, -9.792, 15.087], [-5.34, -5.247, 15.454], [-7.222, -7.764, 16.764], [-8.554, -3.674, 16.653], [-5.915, -11.724, 17.051], [-9.68, -6.396, 17.482], [-8.421, -10.334, 17.261], [-3.038, -2.342, 17.473], [-6.121, -0.926, 18.832], [-11.411, -8.951, 18.868], [-4.763, -4.975, 18.771], [-7.259, -3.525, 19.272], [-4.537, -11.539, 19.629], [-5.954, -7.54, 19.38], [-2.326, -2.105, 20.825], [-7.696, -10.172, 20.854], [-9.047, -6.147, 20.685], [-3.479, -4.696, 21.392], [-4.863, -0.726, 21.471], [-10.142, -8.685, 21.468], [-6.503, -3.405, 22.622], [-11.806, -11.315, 22.83], [-5.333, -7.447, 22.678], [-7.72, -5.938, 23.235], [-8.925, -1.923, 23.377], [-6.508, -9.919, 23.475]]}}, {"contact_face": "(11-20)", "contact_strains_percent": [6.5, 3.6], "area_angstrom2": 96.1, "formula": "Ga24In29P48Sb42", "electron_barrier_eV": 0.79, "hole_barrier_eV": 0.95, "interface_energy_J_per_m2": 0.59, "rough_electron_barriers_at_the_semiconductors_upper_and_lower_faces_from_the_field_in_its_middle_eV": [0.86, 0.71], "k_mesh": [4, 2, 1], "largest_force_eV_per_angstrom": 0.119, "relaxation_settled": true, "thickest_mixed_layer_angstrom": 0.1, "contact_atoms": 42, "contact_atoms_over_3.6_angstrom_from_the_semiconductors": 31, "structure_from_the_learned_potential": {"lattice_angstrom": [[8.004, 0.0, 0.0], [0.0, 12.006, 0.0], [0.299, -1.96, 39.673]], "species": ["Sb", "Sb", "Sb", "Sb", "Sb", "Sb", "Sb", "Sb", "Sb", "Sb", "Sb", "Sb", "In", "In", "In", "In", "In", "In", "P", "P", "P", "P", "P", "P", "Ga", "Ga", "Ga", "Ga", "Ga", "Ga", "P", "P", "P", "P", "P", "P", "In", "In", "In", "In", "In", "In", "P", "P", "P", "P", "P", "P", "Ga", "Ga", "Ga", "Ga", "Ga", "Ga", "P", "P", "P", "P", "P", "P", "In", "In", "In", "In", "In", "In", "P", "P", "P", "P", "P", "P", "Ga", "Ga", "Ga", "Ga", "Ga", "Ga", "P", "P", "P", "P", "P", "P", "In", "In", "In", "In", "In", "In", "P", "P", "P", "P", "P", "P", "Ga", "Ga", "Ga", "Ga", "Ga", "Ga", "P", "P", "P", "P", "P", "P", "In", "In", "In", "Sb", "In", "In", "Sb", "Sb", "Sb", "Sb", "Sb", "Sb", "Sb", "Sb", "Sb", "Sb", "Sb", "Sb", "Sb", "Sb", "Sb", "Sb", "Sb", "Sb", "Sb", "Sb", "Sb", "Sb", "Sb", "Sb", "Sb", "Sb", "Sb", "Sb", "Sb"], "cartesian_positions_angstrom": [[0.135, 5.199, -14.191], [8.004, 10.939, -14.28], [5.696, 0.652, -14.387], [2.34, 3.354, -14.284], [5.336, 7.28, -14.244], [2.952, 8.899, -14.258], [2.176, 0.031, -11.917], [5.912, 4.001, -11.931], [6.544, 8.09, -11.723], [1.379, 7.913, -11.857], [3.088, 4.066, -11.644], [4.995, 12.012, -11.686], [6.079, 5.941, -9.914], [1.918, 10.017, -9.977], [2.096, 1.978, -9.904], [5.953, 2.065, -9.896], [5.912, 10.054, -9.841], [2.068, 6.067, -9.862], [8.023, 2.007, -8.422], [3.894, 9.979, -8.34], [4.079, 6.041, -8.332], [7.969, 10.052, -8.354], [0.043, 5.966, -8.33], [4.019, 2.007, -8.261], [-0.002, 0.034, -7.036], [0.019, 3.973, -7.028], [-0.001, 8.014, -7.046], [3.989, 11.995, -7.004], [4.016, 4.023, -7.002], [4.004, 8.014, -6.998], [6.005, -0.003, -5.724], [6.025, 4.003, -5.719], [6.014, 8.005, -5.722], [1.987, 12.005, -5.717], [2.01, 4.003, -5.716], [1.992, 8.004, -5.722], [6.003, 10.005, -4.164], [6.003, 2.001, -4.164], [6.003, 6.003, -4.164], [2.001, 10.005, -4.164], [2.001, 2.001, -4.164], [2.001, 6.003, -4.164], [8.004, 10.005, -2.616], [0.0, 2.001, -2.616], [0.0, 6.003, -2.616], [4.002, 10.005, -2.616], [4.002, 2.001, -2.616], [4.002, 6.003, -2.616], [0.0, 0.0, -1.308], [0.0, 4.002, -1.308], [0.0, 8.004, -1.308], [4.002, 12.006, -1.308], [4.002, 4.002, -1.308], [4.002, 8.004, -1.308], [6.003, 0.0, 0.0], [6.003, 4.002, 0.0], [6.003, 8.004, 0.0], [2.001, 12.006, 0.0], [2.001, 4.002, 0.0], [2.001, 8.004, 0.0], [6.003, 10.005, 1.549], [6.003, 2.001, 1.549], [6.003, 6.003, 1.549], [2.001, 10.005, 1.549], [2.001, 2.001, 1.549], [2.001, 6.003, 1.549], [8.004, 10.005, 3.098], [0.0, 2.001, 3.098], [0.0, 6.003, 3.098], [4.002, 10.005, 3.098], [4.002, 2.001, 3.098], [4.002, 6.003, 3.098], [0.0, 0.0, 4.406], [0.0, 4.002, 4.406], [0.0, 8.004, 4.406], [4.002, 12.006, 4.406], [4.002, 4.002, 4.406], [4.002, 8.004, 4.406], [6.013, -0.003, 5.716], [6.011, 3.994, 5.701], [6.011, 7.991, 5.71], [1.991, 12.008, 5.715], [1.995, 4.003, 5.713], [1.994, 7.987, 5.718], [1.974, 9.999, 7.25], [6.025, 9.996, 7.251], [6.005, 5.984, 7.252], [6.025, 2.006, 7.262], [1.986, 2.008, 7.268], [1.987, 5.991, 7.283], [3.998, 10.005, 8.75], [4.009, 1.997, 8.775], [4.012, 5.975, 8.802], [7.981, 5.963, 8.849], [-0.002, 9.997, 8.851], [8.005, 2.019, 8.857], [4.043, 8.016, 10.027], [4.031, 11.995, 10.052], [4.04, 3.966, 10.108], [7.94, 7.965, 10.127], [0.005, 0.016, 10.156], [7.969, 3.997, 10.229], [2.068, 0.02, 11.384], [2.028, 7.901, 11.333], [5.979, 0.017, 11.426], [5.941, 7.991, 11.452], [2.054, 3.962, 11.466], [5.951, 3.955, 11.538], [5.245, 5.99, 12.899], [2.201, 9.944, 12.817], [5.803, 10.019, 12.969], [2.294, 5.977, 13.012], [5.455, 1.934, 13.07], [2.5, 1.934, 13.088], [-0.004, 1.46, 14.624], [0.108, 10.584, 14.628], [3.909, 10.352, 15.047], [6.772, 6.604, 15.194], [4.561, 7.938, 16.449], [5.796, 4.618, 17.051], [3.025, 5.474, 16.553], [0.542, 2.643, 17.232], [0.351, 9.538, 17.315], [3.09, 1.233, 17.264], [5.987, 11.155, 17.458], [7.043, 1.232, 19.386], [1.75, 5.092, 19.166], [4.463, 9.528, 19.296], [7.031, 6.423, 19.023], [2.033, 11.224, 19.097], [4.438, 2.738, 19.422], [3.02, 1.36, 21.552], [5.667, 5.208, 21.276], [0.251, 9.109, 21.246], [3.196, 6.761, 21.139], [5.903, 10.805, 21.536], [0.532, 2.923, 21.438], [7.049, 1.575, 23.58], [1.719, 5.318, 23.433], [4.317, 9.087, 23.44], [7.242, 6.974, 23.33], [1.69, 10.506, 23.372], [4.407, 2.968, 23.63]]}, "structure_relaxed_in_r2scan": {"lattice_angstrom": [[8.004, 0.0, 0.0], [0.0, 12.006, 0.0], [0.362, -1.959, 39.681]], "species": ["Sb", "Sb", "Sb", "Sb", "Sb", "Sb", "Sb", "Sb", "Sb", "Sb", "Sb", "Sb", "In", "In", "In", "In", "In", "In", "P", "P", "P", "P", "P", "P", "Ga", "Ga", "Ga", "Ga", "Ga", "Ga", "P", "P", "P", "P", "P", "P", "In", "In", "In", "In", "In", "In", "P", "P", "P", "P", "P", "P", "Ga", "Ga", "Ga", "Ga", "Ga", "Ga", "P", "P", "P", "P", "P", "P", "In", "In", "In", "In", "In", "In", "P", "P", "P", "P", "P", "P", "Ga", "Ga", "Ga", "Ga", "Ga", "Ga", "P", "P", "P", "P", "P", "P", "In", "In", "In", "In", "In", "In", "P", "P", "P", "P", "P", "P", "Ga", "Ga", "Ga", "Ga", "Ga", "Ga", "P", "P", "P", "P", "P", "P", "In", "In", "In", "Sb", "In", "In", "Sb", "Sb", "Sb", "Sb", "Sb", "Sb", "Sb", "Sb", "Sb", "Sb", "Sb", "Sb", "Sb", "Sb", "Sb", "Sb", "Sb", "Sb", "Sb", "Sb", "Sb", "Sb", "Sb", "Sb", "Sb", "Sb", "Sb", "Sb", "Sb"], "cartesian_positions_angstrom": [[0.126, 5.226, -14.18], [7.939, 10.92, -14.247], [5.66, 0.633, -14.329], [2.354, 3.407, -14.243], [5.286, 7.272, -14.282], [2.947, 8.912, -14.283], [2.152, 0.046, -11.934], [5.97, 3.974, -11.933], [6.555, 8.133, -11.766], [1.36, 7.862, -11.875], [3.136, 4.073, -11.616], [4.974, 11.994, -11.646], [6.096, 5.973, -9.968], [1.91, 10.004, -10.022], [2.088, 1.979, -9.916], [5.964, 2.048, -9.902], [5.925, 10.037, -9.827], [2.069, 6.065, -9.859], [8.027, 2.005, -8.409], [3.884, 9.972, -8.355], [4.099, 6.038, -8.351], [7.986, 10.046, -8.355], [0.038, 5.965, -8.338], [4.018, 2.003, -8.27], [0.006, 0.026, -7.041], [0.011, 3.978, -7.033], [0.002, 8.006, -7.055], [3.99, 11.988, -7.02], [4.017, 4.022, -7.018], [4.006, 8.007, -7.014], [6.005, -0.004, -5.725], [6.019, 4.003, -5.715], [6.014, 8.008, -5.722], [1.992, 12.006, -5.713], [2.01, 4.004, -5.718], [1.995, 8.004, -5.722], [6.003, 10.005, -4.164], [6.003, 2.001, -4.164], [6.003, 6.003, -4.164], [2.001, 10.005, -4.164], [2.001, 2.001, -4.164], [2.001, 6.003, -4.164], [8.004, 10.005, -2.616], [0.0, 2.001, -2.616], [0.0, 6.003, -2.616], [4.002, 10.005, -2.616], [4.002, 2.001, -2.616], [4.002, 6.003, -2.616], [0.0, 0.0, -1.308], [0.0, 4.002, -1.308], [0.0, 8.004, -1.308], [4.002, 12.006, -1.308], [4.002, 4.002, -1.308], [4.002, 8.004, -1.308], [6.003, 0.0, 0.0], [6.003, 4.002, 0.0], [6.003, 8.004, 0.0], [2.001, 12.006, 0.0], [2.001, 4.002, 0.0], [2.001, 8.004, 0.0], [6.003, 10.005, 1.549], [6.003, 2.001, 1.549], [6.003, 6.003, 1.549], [2.001, 10.005, 1.549], [2.001, 2.001, 1.549], [2.001, 6.003, 1.549], [8.004, 10.005, 3.098], [0.0, 2.001, 3.098], [0.0, 6.003, 3.098], [4.002, 10.005, 3.098], [4.002, 2.001, 3.098], [4.002, 6.003, 3.098], [0.0, 0.0, 4.406], [0.0, 4.002, 4.406], [0.0, 8.004, 4.406], [4.002, 12.006, 4.406], [4.002, 4.002, 4.406], [4.002, 8.004, 4.406], [6.013, -0.002, 5.712], [6.007, 3.992, 5.703], [6.009, 7.993, 5.711], [1.99, 12.006, 5.712], [1.995, 4.002, 5.714], [1.993, 7.989, 5.716], [1.967, 9.998, 7.254], [6.028, 9.997, 7.256], [6.002, 5.984, 7.258], [6.027, 2.001, 7.266], [1.983, 2.001, 7.267], [1.986, 5.991, 7.285], [3.996, 10.006, 8.745], [4.005, 1.985, 8.767], [4.006, 5.981, 8.805], [7.98, 5.961, 8.842], [-0.004, 9.988, 8.853], [8.006, 2.011, 8.856], [4.029, 8.027, 10.046], [4.024, 11.985, 10.061], [4.027, 3.958, 10.099], [7.938, 7.958, 10.137], [-0.0, 0.006, 10.163], [7.974, 3.989, 10.222], [2.057, 0.019, 11.39], [2.016, 7.91, 11.353], [5.972, -0.001, 11.429], [5.941, 7.99, 11.454], [2.047, 3.972, 11.466], [5.948, 3.941, 11.503], [5.264, 5.966, 12.887], [2.153, 9.952, 12.852], [5.814, 10.007, 13.008], [2.312, 5.981, 13.01], [5.461, 1.934, 13.065], [2.496, 1.937, 13.092], [-0.022, 1.495, 14.632], [0.074, 10.646, 14.635], [3.898, 10.22, 15.014], [6.793, 6.529, 15.177], [4.639, 7.892, 16.492], [5.793, 4.602, 17.072], [3.023, 5.494, 16.556], [0.51, 2.644, 17.288], [0.376, 9.64, 17.312], [3.066, 1.277, 17.285], [5.993, 11.195, 17.499], [7.019, 1.215, 19.424], [1.728, 5.109, 19.18], [4.462, 9.603, 19.352], [7.049, 6.432, 19.029], [2.053, 11.309, 19.152], [4.436, 2.747, 19.433], [3.016, 1.374, 21.575], [5.658, 5.232, 21.289], [0.256, 9.13, 21.233], [3.214, 6.783, 21.146], [5.923, 10.789, 21.567], [0.57, 2.951, 21.461], [7.117, 1.584, 23.613], [1.732, 5.361, 23.411], [4.317, 9.084, 23.477], [7.239, 6.981, 23.332], [1.683, 10.478, 23.393], [4.505, 2.974, 23.635]]}}], "notes_on_the_results": {"notes": ["in 1 of its 4 cells the two crystals have mixed, so the interface isn't abrupt: the barrier there is that of the mixed layer found, and not of the contact's own crystal and face, and the interface energy includes the heat of that reaction, as far as this thin cell and short search let it go", "the search could add or remove atoms at the chemical potentials given, as if from a reservoir, and the interface energy includes what that gained; had the two crystals been their only source, with pure elements left over or the alloy's proportions shifted, the same cells would give 0.74 J/m², or less if those elements reacted in turn", "along (001) this ordered alloy is a stack of pure planes, and the search tried only three of each face's four endings, so which parent compound's layer meets the contact, and a surplus of up to a plane, may come from that limit or from only a slight preference"]}, "run_times": ["structure search with the learned potential PET-MAD, 4 runs (120 to 163 atoms): 511 to 880 s each on 16 vCPUs (AMD EPYC).", "r²SCAN relaxation in our DFT code, 4 runs (120 to 163 atoms): 124 to 220 s each on 16 vCPUs (AMD EPYC, Intel Xeon).", "r²SCAN single point in our DFT code (163 atoms): 142 s on 60 vCPUs (AMD EPYC).", "r²SCAN single point in our DFT code, 3 runs (120 to 144 atoms): 120 to 497 s each on 16 vCPUs (AMD EPYC)."]}